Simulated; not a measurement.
{"material": "amorphous Hf₀.₈B₀.₂O₁.₁₆N₀.₅ on GaN", "family": "amorphous insulators on GaN and silicon carbide", "design": {"channel": "GaN", "host": "Hf", "guest": "B", "share": 0.2, "nitrogen": 0.3}, "what": "one cell of amorphous Hf₀.₈B₀.₂O₁.₁₆N₀.₅", "formula": "Hf32B8N20O46", "method": "Quenched from the melt with the learned potential PET-MAD, which also gave the vibrations, and relaxed with its cell in r²SCAN (our DFT code). The gap with vibrations is from one snapshot, so its difference from the gap at rest is noisy. A gap is at Γ. It passes over one filled level for every 20 anions, and up to as many empty ones that are spread over fewer than ten atoms. The optical permittivity is from r²SCAN in VASP.", "check_against_measurements": {"summary": "Barriers for holes were compared with 18 photoemission values from three groups, mostly of simple oxides on GaN. A change of insulator within one group's values was 0.63 eV off, against 1.03 eV for predicting no change, but among the metal oxides alone it was hardly better than predicting no change. Barriers for electrons failed the same check (1.6 eV off, no better than no change), and oxynitrides, the interface's own dipole and the other properties are unchecked.", "properties": {"barrier for holes": {"bar": "missed, with an error in a change of 0.63 eV, where 0.5 was allowed and predicting no change gives 1.03", "least_change_taken_as_resolved": "0.65 eV"}}, "failed": {"barrier for electrons": "an error in a change of 1.63 eV, against a bar of 0.50 and 1.60 for predicting no change"}}, "known_limit": "Against 12 measured cases on GaN and SiC, ten of this method's conduction edges were within about 0.8 eV, as often high as low. MgO's was about 3 eV too low, and that of an oxide of Al and Ti 1.5 eV too high. So a change in the barrier for electrons between insulators was no better than predicting none.", "caveats": ["By our own rule, a cell is partly crystallised if its cations' strongest Bragg peak is over half a perfect crystal's. Glassy ones have 0.15 to 0.4 of it, and some lie between.", "The hybrid's gaps of these glasses can miss those of real films by about 2 eV either way. Silica's is 9.9 eV against a measured 8.9 (Afanas'ev and Stesmans, 2000), and MgO's barriers on GaN are 2.3 eV for holes and 0.1 for electrons, against a measured 1.2 and 2.8 (Supardan and colleagues, 2019)."], "quench_ps": 13.8, "partly_crystallised": false, "density_g_cm3": 8.471, "optical_permittivity_zz": 4.733, "gap_ev": {"r2scan": 3.175, "hse06": 4.065, "dielectric_dependent_pbe0": 4.496, "dielectric_dependent_pbe0_with_vibrations": 4.258}, "cations": {"B": {"anions_around": 3.0, "median_bond_angstrom": 1.409}, "Hf": {"anions_around": 6.156, "median_bond_angstrom": 2.14}}, "largest_force_left_ev_angstrom": 0.043, "structure_from_learned_potential": {"lattice_angstrom": [[10.995, 0.0, 0.0], [0.0, 10.995, 0.0], [0.0, 0.0, 10.995]], "sites_fractional": [["O", 0.098, 0.1218, 0.3401], ["Hf", 0.1744, 0.1508, 0.5122], ["O", 0.3925, 0.4307, 0.1385], ["O", 0.2382, 0.7596, 0.09], ["B", 0.3626, 0.0469, 0.6739], ["B", 0.0526, 0.7045, 0.3588], ["Hf", 0.0996, 0.8739, 0.0275], ["Hf", 0.7283, 0.239, 0.1083], ["Hf", 0.2968, 0.5956, 0.1734], ["Hf", 0.5638, 0.6634, 0.4331], ["O", 0.3841, 0.2117, 0.4675], ["N", 0.2804, 0.3365, 0.842], ["O", 0.1509, 0.3269, 0.5289], ["O", 0.4362, 0.1492, 0.6649], ["O", 0.3009, 0.2115, 0.1976], ["O", 0.392, 0.666, 0.5271], ["O", 0.645, 0.6879, 0.125], ["Hf", 0.6889, 0.4031, 0.4277], ["O", 0.2064, 0.7938, 0.6339], ["O", 0.6615, 0.745, 0.6969], ["O", 0.8737, 0.5886, 0.1041], ["N", 0.6878, 0.5518, 0.3181], ["O", 0.1384, 0.5721, 0.5519], ["Hf", 0.8551, 0.0307, 0.592], ["O", 0.0344, 0.3394, 0.2707], ["N", 0.704, 0.867, 0.216], ["O", 0.5358, 0.378, 0.3279], ["O", 0.6879, 0.4226, 0.0857], ["N", 0.8197, 0.1761, 0.7099], ["N", 0.9758, 0.6071, 0.325], ["N", 0.99, 0.1535, 0.542], ["O", 0.1624, 0.0013, 0.1487], ["Hf", 0.8208, 0.4797, 0.9612], ["Hf", 0.842, 0.9837, 0.1784], ["Hf", 0.559, 0.5198, 0.174], ["Hf", 0.7703, 0.6011, 0.6871], ["O", 0.3927, 0.4844, 0.7168], ["N", 0.2297, 0.0648, 0.6857], ["O", 0.8138, 0.9514, 0.7825], ["Hf", 0.3795, 0.2875, 0.0193], ["O", 0.4982, 0.842, 0.4146], ["Hf", 0.3412, 0.8446, 0.5052], ["Hf", 0.2731, 0.6188, 0.6624], ["O", 0.9701, 0.3884, 0.0256], ["N", 0.4441, 0.616, 0.0161], ["O", 0.5154, 0.8718, 0.0951], ["O", 0.8939, 0.3761, 0.4734], ["Hf", 0.6579, 0.9458, 0.3944], ["B", 0.431, 0.8451, 0.7659], ["O", 0.753, 0.2781, 0.2981], ["Hf", 0.6527, 0.2743, 0.758], ["Hf", 0.1969, 0.1546, 0.8557], ["B", 0.6159, 0.8102, 0.1416], ["N", 0.9728, 0.8534, 0.1687], ["O", 0.7776, 0.4065, 0.695], ["Hf", 0.0249, 0.4963, 0.1683], ["Hf", 0.6423, 0.9219, 0.731], ["O", 0.3591, 0.1149, 0.9421], ["Hf", 0.0789, 0.4616, 0.4313], ["N", 0.9455, 0.5501, 0.8318], ["N", 0.5047, 0.3662, 0.8603], ["Hf", 0.7998, 0.6915, 0.2563], ["Hf", 0.9134, 0.2018, 0.3555], ["O", 0.9761, 0.8869, 0.6228], ["N", 0.5389, 0.2039, 0.1], ["N", 0.6767, 0.9959, 0.5699], ["Hf", 0.1176, 0.9017, 0.7537], ["Hf", 0.1111, 0.1854, 0.1631], ["O", 0.9059, 0.6819, 0.5959], ["O", 0.1902, 0.5056, 0.2899], ["B", 0.9576, 0.7822, 0.554], ["O", 0.5738, 0.2831, 0.5727], ["O", 0.1573, 0.5903, 0.8124], ["Hf", 0.3854, 0.7892, 0.9747], ["B", 0.3896, 0.3854, 0.7971], ["Hf", 0.5487, 0.0449, 0.9865], ["B", 0.466, 0.2168, 0.562], ["Hf", 0.0917, 0.9302, 0.3097], ["Hf", 0.9357, 0.3019, 0.6501], ["N", 0.9214, 0.1579, 0.1596], ["N", 0.3981, 0.72, 0.7859], ["N", 0.7377, 0.0534, 0.0301], ["O", 0.5563, 0.0788, 0.3298], ["Hf", 0.8566, 0.0971, 0.8836], ["O", 0.1609, 0.5273, 0.0527], ["N", 0.5007, 0.8994, 0.8646], ["Hf", 0.5087, 0.5726, 0.8517], ["N", 0.4161, 0.9259, 0.6597], ["N", 0.044, 0.0299, 0.8953], ["O", 0.4458, 0.6286, 0.2829], ["O", 0.7757, 0.284, 0.9242], ["B", 0.0392, 0.6398, 0.8339], ["O", 0.2393, 0.8879, 0.8918], ["O", 0.0493, 0.2791, 0.7934], ["O", 0.1701, 0.2664, 0.013], ["O", 0.6455, 0.543, 0.5553], ["Hf", 0.1101, 0.4231, 0.8992], ["O", 0.23, 0.9702, 0.4352], ["O", 0.1645, 0.7489, 0.3218], ["Hf", 0.4595, 0.2179, 0.2847], ["O", 0.0339, 0.7634, 0.8639], ["O", 0.0003, 0.7981, 0.4356], ["O", 0.6908, 0.5707, 0.8593], ["O", 0.7209, 0.76, 0.4207], ["O", 0.6184, 0.1073, 0.8266], ["N", 0.8464, 0.0228, 0.3731]]}, "structure_after_r2scan": {"lattice_angstrom": [[10.777, 0.245, -0.113], [0.245, 11.151, -0.063], [-0.113, -0.063, 11.122]], "sites_fractional": [["O", 0.1051, 0.1249, 0.3399], ["Hf", 0.1759, 0.1476, 0.514], ["O", 0.3884, 0.4346, 0.139], ["O", 0.2432, 0.7655, 0.0913], ["B", 0.3604, 0.0419, 0.6787], ["B", 0.0545, 0.697, 0.3537], ["Hf", 0.1024, 0.8787, 0.0326], ["Hf", 0.7281, 0.2413, 0.1042], ["Hf", 0.2843, 0.605, 0.1819], ["Hf", 0.5653, 0.6659, 0.4318], ["O", 0.3819, 0.2071, 0.4634], ["N", 0.2795, 0.3407, 0.8509], ["O", 0.1443, 0.3234, 0.5347], ["O", 0.427, 0.1434, 0.66], ["O", 0.3028, 0.213, 0.1969], ["O", 0.3991, 0.6705, 0.5323], ["O", 0.6333, 0.6932, 0.1339], ["Hf", 0.6928, 0.4096, 0.422], ["O", 0.2097, 0.7944, 0.6409], ["O", 0.6764, 0.7556, 0.6872], ["O", 0.8643, 0.5861, 0.1028], ["N", 0.6884, 0.5515, 0.3149], ["O", 0.1525, 0.5708, 0.5376], ["Hf", 0.8607, 0.0292, 0.5925], ["O", 0.0296, 0.3368, 0.2696], ["N", 0.7036, 0.8695, 0.2143], ["O", 0.5324, 0.3815, 0.3321], ["O", 0.6841, 0.4256, 0.0822], ["N", 0.8233, 0.1768, 0.7074], ["N", 0.9732, 0.6036, 0.3226], ["N", 0.9902, 0.1514, 0.539], ["O", 0.1601, 0.9985, 0.1572], ["Hf", 0.814, 0.4812, 0.9588], ["Hf", 0.8381, 0.9821, 0.174], ["Hf", 0.5529, 0.5234, 0.1728], ["Hf", 0.7758, 0.6042, 0.6877], ["O", 0.3858, 0.4794, 0.7205], ["N", 0.2258, 0.06, 0.6914], ["O", 0.8212, 0.9574, 0.7752], ["Hf", 0.3736, 0.2908, 0.0263], ["O", 0.497, 0.8471, 0.4179], ["Hf", 0.3431, 0.8456, 0.5164], ["Hf", 0.2755, 0.6197, 0.6606], ["O", 0.9683, 0.3908, 0.0202], ["N", 0.4408, 0.6135, 0.0196], ["O", 0.5073, 0.8816, 0.0981], ["O", 0.8913, 0.3762, 0.4722], ["Hf", 0.6566, 0.9406, 0.3932], ["B", 0.4424, 0.8377, 0.7714], ["O", 0.7506, 0.2765, 0.2954], ["Hf", 0.6522, 0.2739, 0.7547], ["Hf", 0.1932, 0.1607, 0.8546], ["B", 0.6089, 0.8162, 0.1455], ["N", 0.974, 0.852, 0.1648], ["O", 0.7785, 0.4073, 0.702], ["Hf", 0.0213, 0.4911, 0.1675], ["Hf", 0.6437, 0.9281, 0.7259], ["O", 0.361, 0.118, 0.9407], ["Hf", 0.0811, 0.4575, 0.4284], ["N", 0.9412, 0.5598, 0.837], ["N", 0.5079, 0.3627, 0.8609], ["Hf", 0.7981, 0.6904, 0.2539], ["Hf", 0.9158, 0.2, 0.3524], ["O", 0.978, 0.8786, 0.6202], ["N", 0.5397, 0.2059, 0.102], ["N", 0.6821, 0.9985, 0.5639], ["Hf", 0.1162, 0.9015, 0.759], ["Hf", 0.1135, 0.181, 0.1621], ["O", 0.9153, 0.6756, 0.5946], ["O", 0.1881, 0.495, 0.2854], ["B", 0.9639, 0.774, 0.5524], ["O", 0.5658, 0.2769, 0.58], ["O", 0.154, 0.5918, 0.804], ["Hf", 0.391, 0.7886, 0.9772], ["B", 0.3884, 0.3829, 0.8014], ["Hf", 0.5473, 0.046, 0.9816], ["B", 0.4611, 0.2109, 0.5622], ["Hf", 0.0768, 0.9338, 0.3171], ["Hf", 0.9359, 0.3011, 0.6474], ["N", 0.9198, 0.154, 0.1605], ["N", 0.4075, 0.7162, 0.7882], ["N", 0.7385, 0.0568, 0.0249], ["O", 0.5646, 0.0809, 0.327], ["Hf", 0.8551, 0.1002, 0.8815], ["O", 0.1519, 0.5365, 0.0536], ["N", 0.5143, 0.8909, 0.8686], ["Hf", 0.5039, 0.5635, 0.8586], ["N", 0.4241, 0.9229, 0.6682], ["N", 0.0473, 0.0376, 0.898], ["O", 0.4396, 0.6313, 0.2863], ["O", 0.7743, 0.2816, 0.9241], ["B", 0.0356, 0.6463, 0.8336], ["O", 0.2414, 0.8825, 0.894], ["O", 0.0494, 0.2884, 0.7923], ["O", 0.1674, 0.2678, 0.0154], ["O", 0.6522, 0.5465, 0.5516], ["Hf", 0.1082, 0.4321, 0.9], ["O", 0.2183, 0.9604, 0.4434], ["O", 0.1639, 0.7348, 0.3087], ["Hf", 0.4642, 0.2224, 0.2857], ["O", 0.0321, 0.7679, 0.8641], ["O", 0.0085, 0.7886, 0.4359], ["O", 0.685, 0.5781, 0.8532], ["O", 0.7231, 0.7578, 0.416], ["O", 0.6176, 0.1072, 0.8225], ["N", 0.8716, 0.012, 0.3653]]}, "run_times": ["r²SCAN and HSE06 on the channel's crystal in our DFT code (4 atoms): 11 s on 16 vCPUs (Intel Xeon).", "melt, quench and vibrations of the glass with PET-MAD, 6 runs (106 atoms): 1,782 to 2,114 s each on 4 vCPUs (AMD EPYC).", "r²SCAN relaxation of the glass in our DFT code, 6 runs (106 atoms): 197 to 1,132 s each on 16 vCPUs (AMD EPYC, Intel Xeon).", "levels of the glass in our DFT code, once with HSE06 and twice with dielectric-dependent PBE0, 6 runs (106 atoms): 502 to 942 s each on 16 vCPUs (AMD EPYC, Intel Xeon).", "melt and quench of the insulator on the channel with PET-MAD, 10 runs (295 atoms): 1,401 to 2,539 s each on 16 vCPUs (AMD EPYC).", "r²SCAN relaxation of the stack in our DFT code, 10 runs (385 atoms): 489 to 1,904 s each on 16 vCPUs (AMD EPYC, Intel Xeon)."]}